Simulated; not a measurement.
{"formula": "Ag2CdSiSe3S", "space_group": "Cm", "property": "electronic permittivity and Born charges", "method": {"name": "HSE06 perturbation theory, with the ions held, on the structure from r²SCAN+rVV10", "program": "dft", "known_error": "In our tests of HSE06 on 19 crystals without moments, the electronic permittivity was typically 2% from the measured one, and at worst 35% too low."}, "notes": ["The structure's stability wasn't tested in HSE06.", "The remaining notes are on the crystal's structure and ground state.", "r²SCAN+rVV10 puts Cu's and Ag's filled d levels too high, so such a compound's gap is typically 0.6 to 1.1 eV too narrow, and can close."], "caution": "Some of these results are doubtful; see the notes after them.", "values": {"electronic_permittivity": null, "refractive_index": null, "principal_refractive_indices": null, "birefringence": null, "reflectance_below_the_gap": null, "electronic_polarisability_Å3_per_formula_unit": null, "electronic_permittivity_tensor": null, "born_charges_e": null}, "structure": {"cell": {"a": 8.05, "b": 8.149, "c": 7.134, "beta": 123.69}, "sites": [["Ag", "4b", 0, 0.2303, 0], ["Cd", "2a", 0.5122, 0, 0.4839], ["Si", "2a", 1.0114, 0, 0.4836], ["Se", "2a", 0.6703, 0, 0.2408], ["Se", "4b", 0.1157, 0.2221, 0.7178], ["S", "2a", 0.1257, 0, 0.2758]], "relaxed_in": "r²SCAN+rVV10", "starting_structure": "a calculated one from the Open Quantum Materials Database"}, "ground_state": {"method": "r²SCAN+rVV10", "program": "dft", "energy_above_hull_meV_per_atom": 43, "magnetic_order": "none"}, "notes_on_the_results": {"notes": ["The numbers that follow are only as calculated, and are too unsure to count as results. The response to a field didn't converge with the k-points of our usual mesh, and no finer one was run.", "Electronic permittivity ε∞, with the ions held: 6.17 along b, and from 5.90 to 6.17 in the plane of a and c, with a mean of 6.08. Well below the gap and above the vibrations, the mean gives a refractive index of 2.466, and the birefringence is 0.055.", "Born charges in e, as means over directions: Ag +1.14, Cd +2.35 (principal values +1.60, +2.70 and +2.75), Si +2.74, Se1 −1.78 (principal values −2.64, −1.49 and −1.21), Se2 −1.78 (principal values −2.72, −1.47 and −1.14), S −2.03 (principal values −3.10, −1.62 and −1.37).", "Where the gap without exact exchange is narrow or closed, as it is here, HSE06's electronic permittivity can be far off."]}, "run_times": {"this_property": ["HSE06 single point (8 atoms, 45 k-points): 21 s on 16 vCPUs (AMD EPYC).", "HSE06 DFPT permittivity and Born charges with their ground state (8 atoms, 45 k-points): 13 min on 16 vCPUs (AMD EPYC).", "Together these used 3.5 vCPU-hours."]}}